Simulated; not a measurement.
{"formula": "Cs3RbV2O7", "space_group": "C2/m", "property": "band gap", "method": {"name": "HSE06, without phonons or spin–orbit coupling, but for the values that name the coupling", "program": "dft"}, "notes": ["Coordinates of k are in the reciprocal axes of the conventional cell."], "structure": {"cell": {"a": 11.026, "b": 6.6, "c": 7.742, "beta": 103.63}, "sites": [["Cs", "2a", 0, 0, 0], ["Cs", "4i", 0.3249, 0, 0.2979], ["Rb", "2c", 0, 0, 0.5], ["V", "4i", 0.3734, 0, 0.7993], ["O", "2b", 0, 0.5, 0], ["O", "4i", 0.2319, 0, 0.8456], ["O", "8j", 0.1091, 0.2916, 0.3185]], "relaxed_in": "r²SCAN", "starting_structure": "a calculated one from the Open Quantum Materials Database"}, "values": {"band_gap_eV": 5.18, "gap_type": "indirect, but nearly direct", "valence_top_at": "Γ", "conduction_bottom_at": "zone-boundary point k = (1, 0, 0)", "least_direct_gap_eV": 5.21, "least_direct_gap_at": "Γ", "band_gap_with_spin_orbit_eV": 5.17}, "ground_state": {"method": "r²SCAN", "program": "dft", "energy_above_hull_meV_per_atom": 0, "band_gap_eV": 3.99, "magnetic_order": "none"}, "notes_on_the_results": {"notes": ["The gap with spin–orbit coupling is HSE06's, less the 0.01 eV that the coupling takes from the gap in r²SCAN on this structure."], "on_the_method": {"known_error": "In our tests on 35 oxides of early transition metals to which it gave over 4 eV, HSE06's gap was always wider than the measured one, mostly an edge of absorption, by 1.0 eV on average."}}, "run_times": {"this_property": ["HSE06 single point with band energies (13 atoms, 18 k-points, bands at 6 k-points): 18 s on 16 vCPUs (Intel Xeon).", "r²SCAN+SOC single point with band energies (13 atoms, 36 k-points, with a search for the band edges over many further k-points): 16 s on 16 vCPUs (Intel Xeon).", "Together these used 9.1 vCPU-minutes.", "Of these, the runs added for a study of the band edges with spin–orbit coupling (methods run: r²SCAN+SOC) used 4.3 vCPU-minutes.", "A calculation may also rest on runs that weren't added for it."]}}